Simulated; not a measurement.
{"material": "TiRe on GaSb(110)", "family": "metallic compounds on III–V and II–VI semiconductors", "design": {"semiconductor": "GaSb", "face": "(110)", "contact": "TiRe"}, "name": "TiRe on GaSb(110)", "semiconductor": "GaSb", "semiconductor_face": "(110)", "contact": "TiRe", "contact_structure": "relaxed from COD 1523516", "contact_space_group": "Pm-3m", "spin": "none, so any magnetic order is left out", "terminating_element": null, "segregated_element": null, "method": "Periodic cells of alternating semiconductor and contact, each with two interfaces and its own orientation of the contact, which takes the strain. The learned potential PET-MAD chose each cell's endings and arrangement. Our DFT code then relaxed all but the semiconductor's middle in r²SCAN (PAW, 480 eV). A barrier joins r²SCAN's Fermi level to the bulk's HSE06 band edges through the electrostatic potential in that middle, with spin–orbit coupling in the valence edge. It and the interface energy are means of the cell's two interfaces. The interface energy is against the bulk semiconductor and the strained contact, whose strain energy is the learned potential's, at the chemical potentials given, and against the pure element for any added atoms. A relaxation has settled once its forces are under 0.12 eV/Å and the next step promises under 0.03 eV, or once they are under 0.35 eV/Å and two steps have gained under 0.03 eV.", "check_against_measurements": {"summary": "This method failed its comparison with measurements on such contacts. Against 47 published barriers of cleanly laid contacts on III–V crystals, nearly all pure metals and two on an antimony-covered face, it was 0.30 eV off (root mean square), and 0.19 eV too low on average. The difference between two contacts on one crystal was 0.22 eV off, which is worse than the 0.17 eV of predicting none, though the difference between two semiconductors under one metal did beat that. These compounds, the ordered alloys and interface energies are unchecked. So these values are this method's, and aren't known to be a real contact's.", "properties": {}}, "notes": ["every interface is clean and at 0 K; the search lets the outer 3 to 4 Å of each crystal mix, which for a reactive metal can take up most or all of the contact, as that may be only 11 Å thick", "the search is short and can miss the lowest arrangement, and the barriers have no image lowering or band bending", "the k-mesh is shifted to leave out the zone's centre, so states at a band's very edge aren't sampled; a negative barrier means that the Fermi level lies in the band, and its size is rough", "VASP supplied the band edges' small steps from the k-mesh to the true extrema, and the spin–orbit shift"], "caution": "Some of these results are doubtful; see the notes after them.", "electron_barrier_eV": 0.26, "hole_barrier_eV": 0.28, "hse06_band_gap_eV": 0.54, "interface_energy_J_per_m2": 0.35, "values_are": "means over the cells", "cells_without_a_result": 0, "barrier_standard_error_eV": 0.1, "barrier_standard_error_is": "from the difference between a cell's two interfaces", "chemical_potentials_against_the_elements_eV": {"Ga": -0.23, "Sb": -0.23, "Ti": -0.44, "Re": -0.44}, "cells": [{"contact_face": "(100)", "contact_strains_percent": [4.8, -1.2], "area_angstrom2": 79.8, "formula": "Ga40Re32Sb41Ti41", "electron_barrier_eV": 0.36, "hole_barrier_eV": 0.18, "interface_energy_J_per_m2": 0.2, "rough_electron_barriers_at_the_semiconductors_upper_and_lower_faces_from_the_field_in_its_middle_eV": [0.28, 0.44], "k_mesh": [4, 2, 1], "largest_force_eV_per_angstrom": 0.102, "relaxation_settled": true, "thickest_mixed_layer_angstrom": 0.5, "contact_atoms": 73, "contact_atoms_over_3.6_angstrom_from_the_semiconductors": 41, "structure_from_the_learned_potential": {"lattice_angstrom": [[0.0, 6.132, 0.0], [-13.008, 0.0, 0.0], [1.067, -0.307, 42.477]], "species": ["Ti", "Ti", "Ti", "Ti", "Ti", "Ti", "Ti", "Ti", "Re", "Re", "Re", "Re", "Re", "Re", "Re", "Re", "Ti", "Ti", "Ti", "Ti", "Ti", "Ti", "Ti", "Ti", "Ga", "Sb", "Ga", "Ga", "Ga", "Sb", "Sb", "Sb", "Sb", "Sb", "Sb", "Ga", "Ga", "Ga", "Ga", "Sb", "Ga", "Ga", "Sb", "Sb", "Sb", "Sb", "Sb", "Ga", "Ga", "Ga", "Sb", "Sb", "Sb", "Ga", "Ga", "Ga", "Sb", "Sb", "Sb", "Ga", "Ga", "Ga", "Sb", "Sb", "Sb", "Ga", "Ga", "Ga", "Sb", "Sb", "Sb", "Ga", "Ga", "Ga", "Sb", "Sb", "Sb", "Ga", "Ga", "Ga", "Ga", "Sb", "Sb", "Ga", "Ga", "Sb", "Ga", "Ga", "Sb", "Sb", "Sb", "Ga", "Ga", "Ga", "Ga", "Sb", "Sb", "Sb", "Ti", "Sb", "Sb", "Sb", "Sb", "Ga", "Ga", "Ga", "Ti", "Ti", "Ti", "Ti", "Ti", "Ti", "Ti", "Ti", "Re", "Re", "Re", "Re", "Re", "Re", "Re", "Re", "Ti", "Ti", "Ti", "Ti", "Ti", "Ti", "Ti", "Ti", "Re", "Re", "Re", "Re", "Re", "Re", "Re", "Re", "Ti", "Ti", "Ti", "Ti", "Ti", "Ti", "Ti", "Ti", "Re", "Re", "Re", "Re", "Re", "Re", "Re", "Re"], "cartesian_positions_angstrom": [[-1.621, 0.676, -17.164], [-11.374, 0.677, -17.164], [-1.62, 3.744, -17.163], [-11.374, 3.744, -17.163], [-8.116, 3.76, -17.124], [-4.88, 3.759, -17.123], [-8.116, 0.684, -17.123], [-4.881, 0.684, -17.123], [-3.231, 2.213, -15.584], [-9.763, 2.214, -15.582], [0.008, 5.265, -15.596], [0.006, 2.2, -15.58], [-6.498, 2.227, -15.535], [-3.244, 5.28, -15.538], [-9.75, 5.281, -15.538], [-6.497, 5.293, -15.502], [-1.573, 0.64, -14.149], [-11.416, 0.642, -14.148], [-1.576, 3.752, -14.146], [-11.414, 3.753, -14.146], [-8.202, 3.729, -14.101], [-4.785, 3.728, -14.102], [-8.198, 0.73, -14.1], [-4.79, 0.729, -14.101], [0.006, 2.171, -12.699], [-6.496, 5.305, -12.522], [-9.91, 5.284, -12.486], [-3.087, 5.28, -12.49], [0.008, 5.347, -12.47], [-6.494, 2.234, -12.29], [-10.023, 2.174, -12.197], [-2.964, 2.168, -12.192], [0.005, 4.464, -9.847], [-4.23, 4.782, -9.81], [-8.765, 4.788, -9.811], [-6.5, 3.312, -9.717], [-10.738, 3.066, -9.618], [-2.257, 3.062, -9.618], [0.003, 6.033, -7.662], [-6.503, 1.601, -7.635], [-4.35, 0.042, -7.569], [-8.655, 0.043, -7.567], [-10.862, 1.47, -7.548], [-2.143, 1.468, -7.546], [0.0, 4.599, -5.42], [-8.672, 4.599, -5.42], [-4.336, 4.599, -5.42], [-10.84, 3.066, -5.42], [-6.504, 3.066, -5.42], [-2.168, 3.066, -5.42], [-10.84, 1.533, -3.252], [-6.504, 1.533, -3.252], [-2.168, 1.533, -3.252], [-8.672, 0.0, -3.252], [-4.336, 0.0, -3.252], [0.0, 0.0, -3.252], [-8.672, 4.599, -1.084], [-4.336, 4.599, -1.084], [0.0, 4.599, -1.084], [-6.504, 3.066, -1.084], [-2.168, 3.066, -1.084], [-10.84, 3.066, -1.084], [-6.504, 1.533, 1.084], [-2.168, 1.533, 1.084], [-10.84, 1.533, 1.084], [-4.336, 0.0, 1.084], [0.0, 0.0, 1.084], [-8.672, 0.0, 1.084], [-4.336, 4.599, 3.252], [0.0, 4.599, 3.252], [-8.672, 4.599, 3.252], [-2.168, 3.066, 3.252], [-10.84, 3.066, 3.252], [-6.504, 3.066, 3.252], [-2.168, 1.533, 5.42], [-10.84, 1.533, 5.42], [-6.504, 1.533, 5.42], [0.0, 0.0, 5.42], [-8.672, 0.0, 5.42], [-4.336, 0.0, 5.42], [-2.174, 3.105, 7.548], [-4.353, 4.596, 7.587], [-13.002, 4.593, 7.585], [-10.82, 3.058, 7.596], [-6.53, 3.056, 7.598], [-8.674, 4.618, 7.625], [-0.023, 0.034, 9.715], [-4.33, 0.036, 9.717], [-2.176, 1.575, 9.71], [-10.848, 1.493, 9.761], [-6.512, 1.498, 9.769], [-8.678, 6.069, 9.877], [-2.173, 3.122, 11.828], [-11.032, 3.049, 11.903], [-6.326, 3.057, 11.914], [-0.068, 4.806, 11.997], [-4.276, 4.812, 12.0], [-8.682, 4.419, 11.997], [-2.179, 4.902, 14.13], [-2.177, 1.882, 14.31], [-11.912, 1.911, 14.367], [-5.452, 1.907, 14.369], [-8.681, 1.885, 14.527], [-8.68, 5.058, 14.64], [-12.033, 4.986, 14.698], [-5.332, 4.982, 14.7], [-3.752, 3.443, 16.195], [-0.606, 3.443, 16.194], [-3.76, 0.38, 16.209], [-0.6, 0.382, 16.208], [-10.342, 3.471, 16.223], [-7.023, 3.471, 16.227], [-10.364, 0.371, 16.226], [-7.003, 0.369, 16.23], [-2.18, 4.98, 17.622], [-8.685, 4.984, 17.626], [-8.685, 1.914, 17.64], [-5.416, 4.984, 17.645], [-11.954, 4.984, 17.642], [-5.422, 1.919, 17.665], [-11.948, 1.92, 17.662], [-2.182, 1.91, 17.679], [-3.81, 3.453, 19.237], [-0.556, 3.453, 19.232], [-3.811, 0.377, 19.241], [-10.308, 3.449, 19.229], [-7.065, 3.449, 19.235], [-0.556, 0.377, 19.236], [-7.064, 0.385, 19.236], [-10.309, 0.384, 19.231], [-8.683, 4.978, 20.738], [-5.435, 4.978, 20.748], [-2.184, 4.977, 20.754], [-11.936, 4.977, 20.74], [-8.683, 1.912, 20.744], [-5.439, 1.913, 20.755], [-2.185, 1.911, 20.752], [-11.933, 1.912, 20.746], [-7.057, 3.445, 22.292], [-3.812, 3.443, 22.294], [-0.558, 3.441, 22.279], [-10.305, 3.443, 22.276], [-7.057, 0.38, 22.292], [-3.812, 0.381, 22.295], [-0.558, 0.378, 22.279], [-10.305, 0.377, 22.276], [-8.676, 4.975, 23.829], [-5.432, 4.978, 23.844], [-2.188, 4.974, 23.83], [-11.936, 4.972, 23.807], [-8.677, 1.909, 23.822], [-5.433, 1.912, 23.838], [-2.187, 1.908, 23.822], [-11.936, 1.905, 23.812]]}, "structure_relaxed_in_r2scan": {"lattice_angstrom": [[0.0, 6.132, 0.0], [-13.008, 0.0, 0.0], [1.062, -0.314, 42.424]], "species": ["Ti", "Ti", "Ti", "Ti", "Ti", "Ti", "Ti", "Ti", "Re", "Re", "Re", "Re", "Re", "Re", "Re", "Re", "Ti", "Ti", "Ti", "Ti", "Ti", "Ti", "Ti", "Ti", "Ga", "Sb", "Ga", "Ga", "Ga", "Sb", "Sb", "Sb", "Sb", "Sb", "Sb", "Ga", "Ga", "Ga", "Ga", "Sb", "Ga", "Ga", "Sb", "Sb", "Sb", "Sb", "Sb", "Ga", "Ga", "Ga", "Sb", "Sb", "Sb", "Ga", "Ga", "Ga", "Sb", "Sb", "Sb", "Ga", "Ga", "Ga", "Sb", "Sb", "Sb", "Ga", "Ga", "Ga", "Sb", "Sb", "Sb", "Ga", "Ga", "Ga", "Sb", "Sb", "Sb", "Ga", "Ga", "Ga", "Ga", "Sb", "Sb", "Ga", "Ga", "Sb", "Ga", "Ga", "Sb", "Sb", "Sb", "Ga", "Ga", "Ga", "Ga", "Sb", "Sb", "Sb", "Ti", "Sb", "Sb", "Sb", "Sb", "Ga", "Ga", "Ga", "Ti", "Ti", "Ti", "Ti", "Ti", "Ti", "Ti", "Ti", "Re", "Re", "Re", "Re", "Re", "Re", "Re", "Re", "Ti", "Ti", "Ti", "Ti", "Ti", "Ti", "Ti", "Ti", "Re", "Re", "Re", "Re", "Re", "Re", "Re", "Re", "Ti", "Ti", "Ti", "Ti", "Ti", "Ti", "Ti", "Ti", "Re", "Re", "Re", "Re", "Re", "Re", "Re", "Re"], "cartesian_positions_angstrom": [[-1.617, 0.682, -17.136], [-11.37, 0.682, -17.139], [-1.619, 3.748, -17.134], [-11.369, 3.748, -17.136], [-8.107, 3.763, -17.102], [-4.884, 3.762, -17.099], [-8.107, 0.69, -17.106], [-4.884, 0.69, -17.102], [-3.215, 2.22, -15.572], [-9.775, 2.219, -15.574], [0.011, 5.271, -15.597], [0.01, 2.207, -15.571], [-6.494, 2.233, -15.516], [-3.236, 5.287, -15.551], [-9.753, 5.286, -15.548], [-6.496, 5.304, -15.481], [-1.574, 0.627, -14.159], [-11.419, 0.628, -14.162], [-1.58, 3.77, -14.149], [-11.415, 3.77, -14.152], [-8.221, 3.739, -14.146], [-4.764, 3.739, -14.141], [-8.222, 0.741, -14.149], [-4.765, 0.74, -14.144], [0.007, 2.183, -12.717], [-6.495, 5.327, -12.546], [-9.909, 5.284, -12.378], [-3.081, 5.283, -12.376], [0.006, 5.316, -12.396], [-6.494, 2.24, -12.307], [-10.056, 2.168, -12.179], [-2.937, 2.167, -12.177], [0.006, 4.452, -9.85], [-4.216, 4.805, -9.803], [-8.78, 4.804, -9.804], [-6.497, 3.32, -9.732], [-10.721, 3.048, -9.625], [-2.277, 3.046, -9.624], [0.004, 6.016, -7.661], [-6.501, 1.609, -7.637], [-4.346, 0.052, -7.558], [-8.656, 0.053, -7.559], [-10.867, 1.467, -7.55], [-2.135, 1.466, -7.549], [0.0, 4.599, -5.42], [-8.672, 4.599, -5.42], [-4.336, 4.599, -5.42], [-10.84, 3.066, -5.42], [-6.504, 3.066, -5.42], [-2.168, 3.066, -5.42], [-10.84, 1.533, -3.252], [-6.504, 1.533, -3.252], [-2.168, 1.533, -3.252], [-8.672, 0.0, -3.252], [-4.336, 0.0, -3.252], [0.0, 0.0, -3.252], [-8.672, 4.599, -1.084], [-4.336, 4.599, -1.084], [0.0, 4.599, -1.084], [-6.504, 3.066, -1.084], [-2.168, 3.066, -1.084], [-10.84, 3.066, -1.084], [-6.504, 1.533, 1.084], [-2.168, 1.533, 1.084], [-10.84, 1.533, 1.084], [-4.336, 0.0, 1.084], [0.0, 0.0, 1.084], [-8.672, 0.0, 1.084], [-4.336, 4.599, 3.252], [0.0, 4.599, 3.252], [-8.672, 4.599, 3.252], [-2.168, 3.066, 3.252], [-10.84, 3.066, 3.252], [-6.504, 3.066, 3.252], [-2.168, 1.533, 5.42], [-10.84, 1.533, 5.42], [-6.504, 1.533, 5.42], [0.0, 0.0, 5.42], [-8.672, 0.0, 5.42], [-4.336, 0.0, 5.42], [-2.172, 3.096, 7.557], [-4.349, 4.589, 7.579], [-13.002, 4.588, 7.577], [-10.818, 3.057, 7.599], [-6.531, 3.059, 7.599], [-8.675, 4.624, 7.631], [-0.021, 0.023, 9.706], [-4.326, 0.023, 9.708], [-2.173, 1.571, 9.731], [-10.847, 1.493, 9.762], [-6.507, 1.493, 9.763], [-8.677, 6.07, 9.891], [-2.175, 3.13, 11.844], [-11.049, 3.032, 11.903], [-6.308, 3.033, 11.904], [-0.057, 4.815, 11.99], [-4.292, 4.811, 11.992], [-8.677, 4.392, 11.992], [-2.167, 4.882, 14.129], [-2.177, 1.887, 14.336], [-11.876, 1.911, 14.371], [-5.482, 1.913, 14.385], [-8.68, 1.858, 14.501], [-8.7, 5.048, 14.574], [-12.094, 4.989, 14.67], [-5.258, 4.99, 14.674], [-3.733, 3.453, 16.254], [-0.609, 3.448, 16.239], [-3.741, 0.391, 16.276], [-0.607, 0.392, 16.262], [-10.354, 3.47, 16.258], [-7.014, 3.472, 16.266], [-10.378, 0.357, 16.272], [-6.99, 0.353, 16.28], [-2.178, 4.976, 17.636], [-8.681, 4.98, 17.63], [-8.678, 1.911, 17.62], [-5.404, 4.981, 17.653], [-11.959, 4.981, 17.645], [-5.425, 1.92, 17.664], [-11.939, 1.919, 17.664], [-2.181, 1.904, 17.702], [-3.811, 3.447, 19.24], [-0.55, 3.448, 19.228], [-3.81, 0.38, 19.246], [-10.299, 3.445, 19.215], [-7.064, 3.443, 19.224], [-0.551, 0.376, 19.234], [-7.061, 0.386, 19.228], [-10.303, 0.383, 19.219], [-8.681, 4.978, 20.729], [-5.435, 4.98, 20.742], [-2.182, 4.974, 20.75], [-11.932, 4.976, 20.735], [-8.682, 1.914, 20.741], [-5.435, 1.913, 20.768], [-2.182, 1.916, 20.754], [-11.932, 1.911, 20.743], [-7.056, 3.45, 22.273], [-3.816, 3.449, 22.282], [-0.558, 3.443, 22.26], [-10.301, 3.444, 22.252], [-7.057, 0.377, 22.274], [-3.818, 0.377, 22.282], [-0.558, 0.374, 22.259], [-10.298, 0.375, 22.252], [-8.679, 4.974, 23.783], [-5.434, 4.977, 23.816], [-2.186, 4.977, 23.789], [-11.935, 4.972, 23.77], [-8.672, 1.91, 23.782], [-5.435, 1.916, 23.803], [-2.194, 1.906, 23.784], [-11.936, 1.905, 23.762]]}}, {"contact_face": "(110)", "contact_strains_percent": [-1.2, -1.2], "area_angstrom2": 53.2, "formula": "Ga24Re19Sb24Ti25", "electron_barrier_eV": 0.16, "hole_barrier_eV": 0.37, "interface_energy_J_per_m2": 0.5, "rough_electron_barriers_at_the_semiconductors_upper_and_lower_faces_from_the_field_in_its_middle_eV": [0.35, -0.02], "k_mesh": [4, 4, 1], "largest_force_eV_per_angstrom": 0.063, "relaxation_settled": true, "thickest_mixed_layer_angstrom": 2.5, "contact_atoms": 44, "contact_atoms_over_3.6_angstrom_from_the_semiconductors": 17, "structure_from_the_learned_potential": {"lattice_angstrom": [[4.336, 6.132, 0.0], [-4.336, 6.132, 0.0], [0.473, 2.021, 37.266]], "species": ["Ti", "Ti", "Ti", "Re", "Ti", "Re", "Re", "Re", "Ga", "Ti", "Ti", "Ti", "Re", "Ti", "Sb", "Sb", "Sb", "Ga", "Sb", "Ga", "Sb", "Sb", "Ga", "Ga", "Sb", "Sb", "Ga", "Ga", "Sb", "Sb", "Ga", "Ga", "Sb", "Sb", "Ga", "Ga", "Sb", "Sb", "Ga", "Ga", "Sb", "Sb", "Ga", "Ga", "Sb", "Sb", "Ga", "Ga", "Sb", "Sb", "Ga", "Ga", "Ga", "Sb", "Sb", "Ga", "Ga", "Ga", "Ti", "Sb", "Sb", "Re", "Ti", "Ti", "Ti", "Ti", "Re", "Ga", "Re", "Re", "Re", "Re", "Ti", "Ti", "Ti", "Ti", "Ti", "Re", "Ti", "Re", "Ti", "Re", "Ti", "Re", "Ti", "Re", "Ti", "Re", "Ti", "Re", "Ti", "Re"], "cartesian_positions_angstrom": [[1.688, 5.991, -14.647], [1.688, 2.794, -14.618], [-2.648, 5.88, -14.54], [-0.478, 1.336, -14.46], [1.687, 9.025, -14.486], [-0.486, 7.455, -14.445], [-0.499, 10.515, -14.432], [-0.458, 4.379, -14.401], [1.719, 4.413, -12.613], [3.79, 5.931, -12.354], [-0.384, 5.893, -12.29], [-0.555, 9.069, -12.229], [-2.656, 4.4, -12.187], [-0.407, 2.973, -12.172], [-2.635, 7.309, -11.965], [1.695, 7.604, -11.912], [0.035, 10.874, -9.868], [-2.086, 9.177, -9.785], [0.195, 4.739, -9.739], [-2.016, 3.328, -9.716], [2.148, 7.738, -7.66], [-2.166, 7.665, -7.602], [4.316, 6.192, -7.545], [0.002, 6.181, -7.515], [0.0, 10.731, -5.42], [0.0, 4.599, -5.42], [-2.168, 9.198, -5.42], [-2.168, 3.066, -5.42], [-2.168, 7.665, -3.252], [2.168, 7.665, -3.252], [0.0, 0.0, -3.252], [0.0, 6.132, -3.252], [0.0, 10.731, -1.084], [0.0, 4.599, -1.084], [-2.168, 9.198, -1.084], [-2.168, 3.066, -1.084], [-2.168, 7.665, 1.084], [2.168, 7.665, 1.084], [-4.336, 6.132, 1.084], [0.0, 6.132, 1.084], [0.0, 10.731, 3.252], [0.0, 4.599, 3.252], [2.168, 3.066, 3.252], [-2.168, 3.066, 3.252], [-2.168, 7.665, 5.42], [2.168, 7.665, 5.42], [-4.336, 6.132, 5.42], [0.0, 6.132, 5.42], [-0.0, 10.662, 7.504], [0.0, 4.629, 7.614], [-2.122, 3.03, 7.639], [2.122, 3.029, 7.64], [-0.004, 0.105, 9.446], [2.066, 7.724, 9.936], [-2.072, 7.724, 9.939], [-0.001, 5.698, 10.07], [1.42, 3.873, 11.476], [-1.425, 3.876, 11.476], [-0.006, 1.503, 11.662], [-0.004, 10.814, 11.694], [-0.006, 6.285, 13.558], [-0.005, 3.32, 13.722], [-2.252, 7.922, 13.882], [2.241, 7.922, 13.879], [-2.25, 4.848, 13.892], [2.238, 4.851, 13.89], [-0.004, 0.255, 13.892], [-0.006, 9.478, 14.196], [-2.185, 3.331, 16.025], [2.167, 3.33, 16.027], [-2.182, 6.408, 16.07], [2.163, 6.408, 16.063], [-0.008, 4.827, 16.106], [-0.008, 1.842, 16.141], [-0.008, 11.066, 16.231], [-0.009, 7.881, 16.227], [-2.183, 7.943, 18.331], [-0.011, 6.388, 18.318], [2.156, 4.868, 18.324], [-0.011, 9.463, 18.338], [2.166, 7.942, 18.323], [-0.008, 0.286, 18.339], [-2.174, 4.867, 18.331], [-0.01, 3.347, 18.306], [-0.006, 1.801, 20.534], [-2.176, 6.401, 20.584], [-0.013, 4.879, 20.55], [2.158, 3.325, 20.561], [-0.011, 7.931, 20.546], [2.156, 6.404, 20.548], [-0.006, 11.007, 20.555], [-2.178, 3.362, 20.561]]}, "structure_relaxed_in_r2scan": {"lattice_angstrom": [[4.336, 6.132, 0.0], [-4.336, 6.132, 0.0], [0.497, 2.021, 37.232]], "species": ["Ti", "Ti", "Ti", "Re", "Ti", "Re", "Re", "Re", "Ga", "Ti", "Ti", "Ti", "Re", "Ti", "Sb", "Sb", "Sb", "Ga", "Sb", "Ga", "Sb", "Sb", "Ga", "Ga", "Sb", "Sb", "Ga", "Ga", "Sb", "Sb", "Ga", "Ga", "Sb", "Sb", "Ga", "Ga", "Sb", "Sb", "Ga", "Ga", "Sb", "Sb", "Ga", "Ga", "Sb", "Sb", "Ga", "Ga", "Sb", "Sb", "Ga", "Ga", "Ga", "Sb", "Sb", "Ga", "Ga", "Ga", "Ti", "Sb", "Sb", "Re", "Ti", "Ti", "Ti", "Ti", "Re", "Ga", "Re", "Re", "Re", "Re", "Ti", "Ti", "Ti", "Ti", "Ti", "Re", "Ti", "Re", "Ti", "Re", "Ti", "Re", "Ti", "Re", "Ti", "Re", "Ti", "Re", "Ti", "Re"], "cartesian_positions_angstrom": [[1.663, 6.015, -14.593], [1.658, 2.814, -14.57], [-2.676, 5.916, -14.464], [-0.512, 1.348, -14.407], [1.658, 9.046, -14.456], [-0.506, 7.484, -14.369], [-0.525, 10.542, -14.398], [-0.49, 4.402, -14.372], [1.695, 4.435, -12.546], [3.804, 5.97, -12.358], [-0.46, 5.901, -12.302], [-0.552, 9.089, -12.268], [-2.67, 4.426, -12.15], [-0.483, 2.971, -12.25], [-2.666, 7.372, -11.819], [1.642, 7.587, -11.874], [0.057, 10.799, -9.823], [-2.02, 9.154, -9.677], [0.271, 4.688, -9.739], [-1.953, 3.315, -9.718], [2.162, 7.738, -7.655], [-2.157, 7.621, -7.558], [4.3, 6.174, -7.561], [0.025, 6.153, -7.535], [0.0, 10.731, -5.42], [0.0, 4.599, -5.42], [-2.168, 9.198, -5.42], [-2.168, 3.066, -5.42], [-2.168, 7.665, -3.252], [2.168, 7.665, -3.252], [0.0, 0.0, -3.252], [0.0, 6.132, -3.252], [0.0, 10.731, -1.084], [0.0, 4.599, -1.084], [-2.168, 9.198, -1.084], [-2.168, 3.066, -1.084], [-2.168, 7.665, 1.084], [2.168, 7.665, 1.084], [-4.336, 6.132, 1.084], [0.0, 6.132, 1.084], [0.0, 10.731, 3.252], [0.0, 4.599, 3.252], [2.168, 3.066, 3.252], [-2.168, 3.066, 3.252], [-2.168, 7.665, 5.42], [2.168, 7.665, 5.42], [-4.336, 6.132, 5.42], [0.0, 6.132, 5.42], [-0.004, 10.652, 7.496], [-0.003, 4.67, 7.626], [-2.1, 3.046, 7.62], [2.093, 3.045, 7.62], [-0.007, 0.114, 9.425], [2.085, 7.741, 9.907], [-2.099, 7.742, 9.908], [-0.001, 5.711, 10.139], [1.416, 3.83, 11.5], [-1.432, 3.824, 11.503], [-0.004, 1.495, 11.697], [0.002, 10.836, 11.709], [-0.005, 6.302, 13.556], [-0.005, 3.3, 13.739], [-2.28, 7.887, 13.919], [2.272, 7.888, 13.914], [-2.23, 4.83, 13.916], [2.223, 4.831, 13.912], [-0.004, 0.23, 13.876], [-0.006, 9.43, 14.192], [-2.19, 3.319, 16.028], [2.178, 3.322, 16.027], [-2.171, 6.388, 16.047], [2.159, 6.389, 16.045], [-0.004, 4.806, 16.136], [-0.004, 1.818, 16.133], [-0.006, 11.048, 16.226], [-0.005, 7.858, 16.264], [-2.18, 7.941, 18.341], [-0.011, 6.392, 18.329], [2.156, 4.869, 18.332], [-0.009, 9.462, 18.338], [2.163, 7.935, 18.336], [-0.005, 0.284, 18.33], [-2.174, 4.867, 18.329], [-0.011, 3.344, 18.318], [-0.01, 1.815, 20.534], [-2.177, 6.414, 20.575], [-0.014, 4.895, 20.546], [2.15, 3.338, 20.571], [-0.014, 7.952, 20.556], [2.158, 6.417, 20.558], [-0.007, 11.006, 20.552], [-2.178, 3.369, 20.56]]}}], "notes_on_the_results": {"notes": ["the chemical potentials given are in the middle of the range that the two crystals allow; the search could add or remove atoms at those, as if from a reservoir, and the interface energy includes what that gained; had the two crystals been their only source, with pure elements left over, the same cells would give about 0.8 J/m², or less if those elements reacted in turn", "at electron barriers under 0.20 eV the Fermi level is inside r²SCAN's own conduction band, whose electrons may hold the barrier up", "in 1 of its 2 cells the two crystals have mixed, so the interface isn't abrupt: the barrier there is that of the mixed layer found, and not of the contact's own crystal and face, and the interface energy includes the heat of that reaction, as far as this thin cell and short search let it go", "the calculated gap is 0.2 to 0.4 eV narrower than the measured one"]}, "run_times": ["structure search with the learned potential PET-MAD, 4 runs (92 to 154 atoms): 311 to 761 s each on 16 vCPUs (AMD EPYC, Intel Xeon).", "r²SCAN relaxation in our DFT code, 2 runs (92 to 154 atoms): 198 to 216 s each on 16 vCPUs (AMD EPYC, Intel Xeon).", "r²SCAN single point in our DFT code (154 atoms): 453 s on 60 vCPUs (AMD EPYC).", "r²SCAN single point in our DFT code (92 atoms): 95 s on 16 vCPUs (AMD EPYC)."]}